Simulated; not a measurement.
{"reaction": "Ir(MeCp)(chd) → Ir(MeCp) + chd", "what": "Loss of chd from (1,3-cyclohexadiene)(methylcyclopentadienyl)iridium as a neutral molecule, in the gas", "ligands": {"MeCp": "methylcyclopentadienyl", "chd": "1,3-cyclohexadiene"}, "about": "Each species is calculated as one uncharged molecule in vacuum, in its lowest form found, whatever its form in a real solid, liquid or vapour. Molecules are chosen to fill series, and some have never been made.", "series": ["Loss of chd from M(MeCp)(chd) as a neutral molecule, in the gas", "Loss of L from Ir(MeCp)L as a neutral molecule, in the gas", "Loss of chd from Ir(chd)Z as a neutral molecule, in the gas"], "method": {"program": "The DFT code, in Gaussian basis sets, with all electrons and scalar relativity (X2C).", "structures": "Shapes, conformers and spins were searched with the learned potential OrbMol-v2. The lowest few of each spin were then relaxed in PBE0-D3(BJ), which also gave the harmonic vibrations. That used x2c-TZVPPall on C and H, and the energies' basis on other atoms.", "energies": "Single points on those structures, each with a search for lower electronic states, in x2c-TZVPPall (quadruple zeta from K on) with added diffuse functions, and with no counterpoise correction. Open shells are unrestricted, and so is a singlet where that lowers it. Each species has the spin that is lowest in ωB97M-V, which is the main method. ωB97M(2) is a double hybrid. Its second-order term can fail badly for a partly filled d shell, above all in the first row.", "CCSD(T)": "On restricted Hartree–Fock orbitals, in x2c-TZVPPall, plus MP2's change on going to x2c-QZVPPall with added diffuse functions. Hf to Hg instead have cc-pwCVTZ-PP and cc-pwCVQZ-PP, with core potentials. The valence is correlated, with any shells just under it, and the rest is frozen. It isn't extrapolated to a complete basis.", "thermal_terms": "An ideal gas at 1 bar, of rigid rotors with PBE0-D3(BJ)'s unscaled harmonic vibrations. The entropy of modes under about 100 cm⁻¹ is damped by Grimme's formula. Only one conformer counts, so entropies and free energies of floppy molecules are rough. All the methods share these terms, and the spin–orbit shift.", "charges_and_bond_orders": "Intrinsic charges and spin populations come from the DFT code's own form of intrinsic atomic orbitals, and bond orders are Wiberg–Mayer indices in similar orbitals.", "spin_orbit_coupling": "Its shift is that of self-consistent two-component PBE0, in a triple-zeta basis with spin–orbit core potentials on heavy atoms. A light degenerate radical has its first-order lowering instead, and a free F, Cl or Br atom has its hydride's shift plus that lowering (an atom's from the DFT code's built-in PBE atom)."}, "check_against_measurements": "This reaction counts as unchecked, as the check had too few cases like it. On 25 measured binding enthalpies of neutral ligands (mostly CO on transition metals, and amines and ethers on group 13), ωB97M-V is off by a mean of 13 kJ/mol (12%), and misses the marks that were set beforehand.", "check_of_the_search": "Of 139 random reactions that were searched again, with 2.5 times the effort and other random starts, 0 of 263 species and 2 of 32 saddles came out over 4 kJ/mol lower. The largest fall in a barrier was 41 kJ/mol (13%). The reaction enthalpies moved by a mean of 0.1 kJ/mol (0.04%). That leaves out 1 whose repeat hadn't ended.", "products_less_reactants": {"enthalpy_at_298_K_kJ_per_mol": {"ωB97M-V": 456.5, "PBE0-D3(BJ)": 466.5, "r²SCAN-D4": 453.4, "ωB97M(2)": 500.8, "CCSD(T)": 473.0}, "agreement": "The 5 values agree on its sign. They span 47 kJ/mol, or 10% of ωB97M-V's.", "its_parts_kJ_per_mol": {"ωB97M-V electronic energy": 478.6, "spin–orbit shift": -12.9, "PBE0-D3(BJ) zero-point energy": -12.6, "heating to 298 K": 3.4}, "PBE0-D3(BJ)_entropy_at_298_K_J_per_mol_K": 220, "ωB97M-V_Gibbs_energy_at_1_bar_kJ_per_mol": {"298 K": 391, "500 K": 345, "700 K": 300}, "D3(BJ)_dispersion's_part_of_PBE0's_value_kJ_per_mol": 23.8}, "the_broken_bond_in_PBE0-D3(BJ)": {"ligand": "chd", "binds": "by 4 of its 4 possible donor atoms", "distances_Å": {"Ir–C": [2.104, 2.106, 2.119, 2.121]}, "sum_of_those_bonds'_orders": 1.98, "ligand's_intrinsic_charge_e": -0.41, "ligand's_Bader_charge_e": -0.31, "electronic_energy_to_part_the_unrelaxed_fragments_kJ_per_mol": 706, "their_relaxation_afterwards_kJ_per_mol": {"the rest": -11, "the ligand": -205}}, "ceilings_on_the_rate": {"method": "A rough ceiling, as no path was searched: the equilibrium constant, times the rate at which the two products would rejoin if every collision of hard spheres 5 Å across did so, and at most kT/h. A barrier to rejoining, a change of spin or the need to line up makes the real rate lower, perhaps by powers of ten. It's the forward rate alone, in the high-pressure limit, so a small molecule at a reactor's pressure can be far slower, and a surface far faster. The rates aren't checked against measurements, and an error of 10 kJ/mol changes one 8-fold at 300 °C. The methods share their entropies, whose error can be tenfold too, and isn't in the spread.", "200 °C": {"log10_of_the_rate_per_s": {"ωB97M-V": -29.1, "PBE0-D3(BJ)": -30.2, "r²SCAN-D4": -28.8, "ωB97M(2)": -34.0, "CCSD(T)": -30.9}, "spread_across_methods_in_powers_of_ten": 5.2, "in_ωB97M-V": {"set_by": "the products' parting", "ΔH_kJ_per_mol": 455, "log10_of_the_prefactor_of_exp(−ΔH/RT)_per_s": 21.2}}, "300 °C": {"log10_of_the_rate_per_s": {"ωB97M-V": -20.3, "PBE0-D3(BJ)": -21.2, "r²SCAN-D4": -20.0, "ωB97M(2)": -24.4, "CCSD(T)": -21.8}, "spread_across_methods_in_powers_of_ten": 4.3, "in_ωB97M-V": {"set_by": "the products' parting", "ΔH_kJ_per_mol": 454, "log10_of_the_prefactor_of_exp(−ΔH/RT)_per_s": 21.1}}, "400 °C": {"log10_of_the_rate_per_s": {"ωB97M-V": -14.2, "PBE0-D3(BJ)": -14.9, "r²SCAN-D4": -13.9, "ωB97M(2)": -17.6, "CCSD(T)": -15.4}, "spread_across_methods_in_powers_of_ten": 3.7, "in_ωB97M-V": {"set_by": "the products' parting", "ΔH_kJ_per_mol": 453, "log10_of_the_prefactor_of_exp(−ΔH/RT)_per_s": 21.0}}}, "species": [{"species": "Ir(MeCp)(chd)", "name": "(1,3-cyclohexadiene)(methylcyclopentadienyl)iridium", "formula": "C12H15Ir", "spin": "singlet", "spins_tried": ["singlet", "triplet"], "starts_relaxed": {"by the learned potential": 54, "by DFT, until clearly higher": 6}, "in_PBE0-D3(BJ)": {"bonds_to_the_centre": [{"ligand": "MeCp", "count": 1, "binds": "by 5 of its 5 possible donor atoms", "distances_Å": {"Ir–C": [2.173, 2.184, 2.195, 2.249, 2.252]}, "sum_of_those_bonds'_orders": 1.39, "ligand's_intrinsic_charge_e": -0.36}, {"ligand": "chd", "count": 1, "binds": "by 4 of its 4 possible donor atoms", "distances_Å": {"Ir–C": [2.104, 2.106, 2.119, 2.121]}, "sum_of_those_bonds'_orders": 1.98, "ligand's_intrinsic_charge_e": -0.41}], "angles_degrees": {"MeCp–Ir–chd": [175]}, "centre's_charge_e": {"intrinsic": 0.76, "Bader": 0.54}, "dipole_moment_D": 1.13, "highest_filled_level_eV": -5.67, "orbital_gap_eV": 5.47, "zero_point_energy_kJ_per_mol": 624.0, "entropy_at_298_K_J_per_mol_K": 450, "strongest_harmonic_infrared_bands_[cm⁻¹,km/mol]": [[3015, 30], [3030, 126], [3049, 33], [3089, 36], [3139, 61]], "atoms_Å": "Ir 0.000 0.000 0.000; C -2.000 0.080 1.025; C -1.560 -1.269 0.880; C -2.289 -2.362 0.179; C -0.340 -1.409 1.619; C -0.026 -0.130 2.180; C -1.060 0.781 1.826; H -2.896 0.493 0.587; H -2.875 -1.972 -0.654; H -2.975 -2.868 0.864; H -1.595 -3.105 -0.213; H 0.216 -2.322 1.754; H 0.836 0.098 2.788; H -1.109 1.822 2.104; C 1.606 -1.302 -2.245; C 2.654 -0.591 -1.389; C 1.988 0.484 -0.559; C 1.057 1.394 -1.172; C 0.080 0.732 -1.971; C 0.244 -0.698 -1.986; H 1.850 -1.231 -3.312; H 1.571 -2.367 -2.007; H 3.441 -0.149 -2.011; H 3.149 -1.298 -0.720; H 2.618 0.914 0.215; H 1.015 2.457 -0.973; H -0.752 1.259 -2.419; H -0.589 -1.258 -2.404"}}, {"species": "Ir(MeCp)", "name": "(methylcyclopentadienyl)iridium", "formula": "C6H7Ir", "spin": "triplet", "⟨S²⟩_in_ωB97M-V": 2.02, "spins_tried": ["singlet", "triplet", "quintet"], "electronic_energies_of_other_low_spins_over_this_one_kJ_per_mol": {"broken-symmetry singlet (a mixture of spins, with ⟨S²⟩ = 0.99 in ωB97M-V)": {"ωB97M-V": 25.9, "PBE0-D3(BJ)": 27.9, "r²SCAN-D4": 24.3, "ωB97M(2)": 25.3}}, "starts_relaxed": {"by the learned potential": 78, "by DFT, until clearly higher": 3}, "in_PBE0-D3(BJ)": {"bonds_to_the_centre": [{"ligand": "MeCp", "count": 1, "binds": "by 5 of its 5 possible donor atoms", "distances_Å": {"Ir–C": [2.084, 2.085, 2.266, 2.267, 2.343]}, "sum_of_those_bonds'_orders": 2.14, "ligand's_intrinsic_charge_e": -0.28}], "centre's_charge_e": {"intrinsic": 0.28, "Bader": 0.1}, "centre's_intrinsic_spin_population": 1.53, "dipole_moment_D": 1.73, "highest_filled_level_eV": -4.84, "orbital_gap_eV": 2.49, "zero_point_energy_kJ_per_mol": 289.3, "entropy_at_298_K_J_per_mol_K": 368, "strongest_harmonic_infrared_bands_[cm⁻¹,km/mol]": [[535, 37], [1030, 23], [1257, 27], [1370, 26], [3045, 29]], "atoms_Å": "Ir 0.000 0.000 0.000; C 0.116 1.688 1.509; C 0.202 0.498 2.280; C -0.719 0.109 3.382; C 1.317 -0.257 1.826; C 1.906 0.431 0.722; C 1.149 1.659 0.522; H -0.624 2.463 1.631; H -0.799 -0.975 3.466; H -1.718 0.516 3.224; H -0.354 0.490 4.340; H 1.639 -1.205 2.229; H 2.809 0.151 0.202; H 1.391 2.447 -0.174"}}, {"species": "chd", "name": "1,3-cyclohexadiene", "formula": "C6H8", "smiles": "C1=CCCC=C1", "spin": "singlet"}], "run_times": ["search over shapes, conformers and spins, with the learned potential OrbMol-v2, 3 runs (14 to 28 atoms): 26 to 355 s each on 4 vCPUs (AMD EPYC).", "PBE0-D3(BJ) relaxations and vibrations, in the DFT code (28 atoms): 721 s on 16 vCPUs (AMD EPYC).", "single points in four functionals, with PBE0's charges and bond orders, in the DFT code (28 atoms): 167 s on 16 vCPUs (AMD EPYC).", "PBE0-D3(BJ) relaxations and vibrations, in the DFT code (14 atoms): 720 s on 8 vCPUs (AMD EPYC).", "single points in four functionals, with PBE0's charges and bond orders, in the DFT code, 2 runs (14 atoms): 273 to 418 s each on 8 vCPUs (AMD EPYC).", "PBE0-D3(BJ) relaxations and vibrations, in the DFT code (14 atoms): 26 s on 4 vCPUs (AMD EPYC).", "single points in four functionals, with PBE0's charges and bond orders, in the DFT code (14 atoms): 58 s on 4 vCPUs (AMD EPYC).", "PBE0 single points without and with spin–orbit coupling, in the DFT code (28 atoms): 24 s on 8 vCPUs (AMD EPYC).", "CCSD(T) in a triple-zeta basis, and MP2 in a quadruple-zeta one, in the DFT code (28 atoms): 76 s on one H200.", "PBE0 single points without and with spin–orbit coupling, in the DFT code, 2 runs (14 atoms): 6 to 84 s each on 4 vCPUs (AMD EPYC).", "CCSD(T) in a triple-zeta basis, and MP2 in a quadruple-zeta one, in the DFT code, in which at least one calculation stopped for want of memory (14 atoms): 347 s on 16 vCPUs (AMD EPYC).", "CCSD(T) in a triple-zeta basis, and MP2 in a quadruple-zeta one, in the DFT code (14 atoms): 890 s on 32 vCPUs (AMD EPYC).", "CCSD(T) in a triple-zeta basis, and MP2 in a quadruple-zeta one, in the DFT code (14 atoms): 39 s on 16 vCPUs (AMD EPYC).", "PBE0-D3(BJ) single points of the two unrelaxed fragments, in the DFT code (14 atoms): 25 s on 8 vCPUs (AMD EPYC)."]}